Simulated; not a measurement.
{"formula": "LiTaH4", "space_group": "P4/mmm", "property": "plasma frequency and Fermi velocity", "method": {"name": "r²SCAN", "program": "The DFT code and BoltzTraP2 26.3.1", "known_error": "In our tests on 28 metals, its plasma frequencies missed the measured ones by 13% in the median and were mostly too high, most of all in the magnets Fe and FeSn, at 1.7 and 2.6 times the measured."}, "notes": ["BoltzTraP2 interpolated the bands from 999 irreducible k-points. The sums over the Fermi surface are at 300 K, without spin–orbit coupling. The plasma frequency is Drude's, unscreened. All electrons are taken to have one mean free path λ, which isn't calculated. Correlations that make electrons heavier are left out."], "structure": {"cell": {"a": 2.993, "c": 5.004}, "sites": [["Li", "1a", 0, 0, 0], ["Ta", "1d", 0.5, 0.5, 0.5], ["H", "4i", 0, 0.5, 0.2569]], "relaxed_in": "r²SCAN", "starting_structure": "a calculated one from the Alexandria database"}, "values": {"plasma_frequency_eV": 3.15, "rms_fermi_velocity_1e5_m_per_s": 7.27, "resistivity_times_mean_free_path_1e-16_ohm_m2": 39.6, "lowest_plasma_frequency_eV": 1.2, "highest_plasma_frequency_eV": 3.76, "resistivity_times_mean_free_path_along_best_axis_1e-16_ohm_m2": 28.4, "resistivity_times_mean_free_path_along_worst_axis_1e-16_ohm_m2": 188}, "ground_state": {"method": "r²SCAN", "program": "dft", "energy_above_hull_meV_per_atom": 0, "magnetic_order": "none"}, "notes_on_the_results": {"notes": ["The plasma frequency is 3.76 eV in the ab plane and 1.20 along c, with a root mean square of 3.15. On their own k-mesh, these sums have 0.054 states per eV and atom at the Fermi level.", "The resistivity times λ is 28.4 × 10⁻¹⁶ Ω m² in the ab plane and 188 along c, with a harmonic mean of 39.6."]}, "run_times": {"this_property": ["r²SCAN single point with band energies, 4 runs (6 atoms, 968 k-points): from 6 s (bands at 160 k-points) to 9 s (bands at 320 k-points) on 4 vCPUs (Intel Xeon), summing to 31 s.", "r²SCAN single point with band energies (6 atoms, 968 k-points, bands at 999 k-points): 5 s on 16 vCPUs (Intel Xeon).", "BoltzTraP2, band interpolation and Boltzmann transport, 3 runs (6 atoms, 2 bands): from 9 s (160 irreducible k-points) to 15 s (999 irreducible k-points) on 4 vCPUs (AMD EPYC), summing to 33 s.", "Together these used 5.6 vCPU-minutes."]}}